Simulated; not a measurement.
{"material": "amorphous Lu₀.₇Hf₀.₃O₁.₂N₀.₃ on GaN", "family": "amorphous insulators on GaN and silicon carbide", "design": {"channel": "GaN", "host": "Lu", "guest": "Hf", "share": 0.3, "nitrogen": 0.2}, "what": "one periodic stack of amorphous Lu₀.₇Hf₀.₃O₁.₂N₀.₃ and GaN(0001), with two interfaces", "formula": "Ga120Hf13Lu30H18N134O59", "method": "Quenched from the melt with the learned potential PET-MAD, and partly relaxed in r²SCAN with the channel's inner planes held. The barriers use this stack's line-up, HSE06 edges for the channel, and dielectric-dependent PBE0 edges for the vibrating glass. The channel is two mirrored halves, whose backs are capped with hydrogen and face each other across a gap.", "check_against_measurements": {"summary": "Barriers for holes were compared with 18 photoemission values from three groups, mostly of simple oxides on GaN. A change of insulator within one group's values was 0.63 eV off, against 1.03 eV for predicting no change, but among the metal oxides alone it was hardly better than predicting no change. Barriers for electrons failed the same check (1.6 eV off, no better than no change), and oxynitrides, the interface's own dipole and the other properties are unchecked.", "properties": {"barrier for holes": {"bar": "missed, with an error in a change of 0.63 eV, where 0.5 was allowed and predicting no change gives 1.03", "least_change_taken_as_resolved": "0.65 eV"}}, "failed": {"barrier for electrons": "an error in a change of 1.63 eV, against a bar of 0.50 and 1.60 for predicting no change"}}, "known_limit": "Against 12 measured cases on GaN and SiC, ten of this method's conduction edges were within about 0.8 eV, as often high as low. MgO's was about 3 eV too low, and that of an oxide of Al and Ti 1.5 eV too high. So a change in the barrier for electrons between insulators was no better than predicting none.", "caveats": ["By our own rule, a cell is partly crystallised if its cations' strongest Bragg peak is over half a perfect crystal's. Glassy ones have 0.15 to 0.4 of it, and some lie between.", "The hybrid's gaps of these glasses can miss those of real films by about 2 eV either way. Silica's is 9.9 eV against a measured 8.9 (Afanas'ev and Stesmans, 2000), and MgO's barriers on GaN are 2.3 eV for holes and 0.1 for electrons, against a measured 1.2 and 2.8 (Supardan and colleagues, 2019)."], "quench_ps": 13.8, "partly_crystallised": false, "strongest_bragg_peak_of_the_cations": 0.394, "barriers_ev": {"electrons": 1.209, "holes": 0.07}, "r2scan_gap_at_one_k_point_ev": 1.9, "largest_force_left_ev_angstrom": 0.102, "structure_from_learned_potential": {"lattice_angstrom": [[9.567, 5.524, 0.0], [-9.567, 5.524, 0.0], [0.0, 0.0, 47.178]], "sites_fractional": [["Ga", 0.9993, 0.4986, 0.5944], ["Ga", 0.169, 0.8398, 0.5926], ["Ga", 0.9976, 0.0002, 0.5938], ["Ga", 0.1668, 0.3379, 0.5945], ["Ga", 0.3334, 0.6681, 0.5942], ["Ga", 0.3361, 0.1686, 0.594], ["Ga", 0.503, 0.5044, 0.5964], ["Ga", 0.6648, 0.8338, 0.595], ["Ga", 0.4961, 0.9985, 0.5927], ["Ga", 0.6681, 0.3438, 0.5931], ["Ga", 0.8437, 0.6732, 0.5945], ["Ga", 0.8369, 0.1691, 0.5946], ["N", 0.166, 0.6676, 0.5814], ["N", 0.3355, 0.0042, 0.5794], ["N", 0.1674, 0.1701, 0.5819], ["N", 0.3357, 0.5019, 0.5817], ["N", 0.4995, 0.8341, 0.5805], ["N", 0.499, 0.3379, 0.581], ["N", 0.6711, 0.6693, 0.5823], ["N", 0.8304, 0.0008, 0.581], ["N", 0.6669, 0.1705, 0.5828], ["N", 0.8375, 0.504, 0.5803], ["N", 0.0027, 0.8387, 0.5799], ["N", 0.0006, 0.3342, 0.5807], ["Ga", 0.1666, 0.6664, 0.5397], ["Ga", 0.3335, 0.0007, 0.5387], ["Ga", 0.1668, 0.1672, 0.5399], ["Ga", 0.3341, 0.5, 0.5399], ["Ga", 0.5001, 0.8331, 0.5393], ["Ga", 0.4996, 0.3342, 0.5396], ["Ga", 0.6672, 0.6668, 0.5403], ["Ga", 0.8326, 0.9998, 0.5396], ["Ga", 0.6671, 0.1673, 0.5399], ["Ga", 0.8344, 0.5009, 0.5392], ["Ga", 1.0, 0.8339, 0.539], ["Ga", 0.0002, 0.3335, 0.5394], ["N", 0.0, 0.5, 0.5261], ["N", 0.1667, 0.8333, 0.5261], ["N", 0.0, 0.0, 0.5261], ["N", 0.1667, 0.3333, 0.5261], ["N", 0.3333, 0.6667, 0.5261], ["N", 0.3333, 0.1667, 0.5261], ["N", 0.5, 0.5, 0.5261], ["N", 0.6667, 0.8333, 0.5261], ["N", 0.5, 0.0, 0.5261], ["N", 0.6667, 0.3333, 0.5261], ["N", 0.8333, 0.6667, 0.5261], ["N", 0.8333, 0.1667, 0.5261], ["Ga", 0.0, 0.5, 0.4846], ["Ga", 0.1667, 0.8333, 0.4846], ["Ga", 0.0, 0.0, 0.4846], ["Ga", 0.1667, 0.3333, 0.4846], ["Ga", 0.3333, 0.6667, 0.4846], ["Ga", 0.3333, 0.1667, 0.4846], ["Ga", 0.5, 0.5, 0.4846], ["Ga", 0.6667, 0.8333, 0.4846], ["Ga", 0.5, 0.0, 0.4846], ["Ga", 0.6667, 0.3333, 0.4846], ["Ga", 0.8333, 0.6667, 0.4846], ["Ga", 0.8333, 0.1667, 0.4846], ["N", 0.1667, 0.6667, 0.471], ["N", 0.3333, 1.0, 0.471], ["N", 0.1667, 0.1667, 0.471], ["N", 0.3333, 0.5, 0.471], ["N", 0.5, 0.8333, 0.471], ["N", 0.5, 0.3333, 0.471], ["N", 0.6667, 0.6667, 0.471], ["N", 0.8333, 1.0, 0.471], ["N", 0.6667, 0.1667, 0.471], ["N", 0.8333, 0.5, 0.471], ["N", 0.0, 0.8333, 0.471], ["N", 1.0, 0.3333, 0.471], ["Ga", 0.1667, 0.6667, 0.4296], ["Ga", 0.3333, 1.0, 0.4296], ["Ga", 0.1667, 0.1667, 0.4296], ["Ga", 0.3333, 0.5, 0.4296], ["Ga", 0.5, 0.8333, 0.4296], ["Ga", 0.5, 0.3333, 0.4296], ["Ga", 0.6667, 0.6667, 0.4296], ["Ga", 0.8333, 1.0, 0.4296], ["Ga", 0.6667, 0.1667, 0.4296], ["Ga", 0.8333, 0.5, 0.4296], ["Ga", 0.0, 0.8333, 0.4296], ["Ga", 1.0, 0.3333, 0.4296], ["N", 0.0, 0.5, 0.416], ["N", 0.1667, 0.8333, 0.416], ["N", 0.0, 0.0, 0.416], ["N", 0.1667, 0.3333, 0.416], ["N", 0.3333, 0.6667, 0.416], ["N", 0.3333, 0.1667, 0.416], ["N", 0.5, 0.5, 0.416], ["N", 0.6667, 0.8333, 0.416], ["N", 0.5, 0.0, 0.416], ["N", 0.6667, 0.3333, 0.416], ["N", 0.8333, 0.6667, 0.416], ["N", 0.8333, 0.1667, 0.416], ["Ga", 0.0, 0.5, 0.3745], ["Ga", 0.1667, 0.8333, 0.3745], ["Ga", 0.0, 0.0, 0.3745], ["Ga", 0.1667, 0.3333, 0.3745], ["Ga", 0.3333, 0.6667, 0.3745], ["Ga", 0.3333, 0.1667, 0.3745], ["Ga", 0.5, 0.5, 0.3745], ["Ga", 0.6667, 0.8333, 0.3745], ["Ga", 0.5, 0.0, 0.3745], ["Ga", 0.6667, 0.3333, 0.3745], ["Ga", 0.8333, 0.6667, 0.3745], ["Ga", 0.8333, 0.1667, 0.3745], ["N", 0.1667, 0.6667, 0.3609], ["N", 0.3333, 1.0, 0.3609], ["N", 0.1667, 0.1667, 0.3609], ["N", 0.3333, 0.5, 0.3609], ["N", 0.5, 0.8333, 0.3609], ["N", 0.5, 0.3333, 0.3609], ["N", 0.6667, 0.6667, 0.3609], ["N", 0.8333, 1.0, 0.3609], ["N", 0.6667, 0.1667, 0.3609], ["N", 0.8333, 0.5, 0.3609], ["N", 0.0, 0.8333, 0.3609], ["N", 1.0, 0.3333, 0.3609], ["H", 0.3333, 1.0, 0.3393], ["H", 0.1667, 0.1667, 0.3393], ["H", 0.3333, 0.5, 0.3393], ["H", 0.5, 0.8333, 0.3393], ["H", 0.6667, 0.6667, 0.3393], ["H", 0.6667, 0.1667, 0.3393], ["H", 0.8333, 0.5, 0.3393], ["H", 0.0, 0.8333, 0.3393], ["H", 1.0, 0.3333, 0.3393], ["Ga", 0.9955, 0.4905, 0.9994], ["Ga", 0.1659, 0.8319, 0.0001], ["Ga", 0.0009, 0.9969, 0.0017], ["Ga", 0.1662, 0.3324, 0.999], ["Ga", 0.3317, 0.6614, 0.9994], ["Ga", 0.3338, 0.164, 0.0016], ["Ga", 0.4982, 0.4944, 0.998], ["Ga", 0.6652, 0.8292, 0.0017], ["Ga", 0.4978, 0.993, 0.9998], ["Ga", 0.665, 0.323, 0.0014], ["Ga", 0.8338, 0.6622, 0.0014], ["Ga", 0.8355, 0.1633, 0.9999], ["N", 0.1632, 0.6608, 0.0126], ["N", 0.3344, 0.9962, 0.0139], ["N", 0.1668, 0.1656, 0.0143], ["N", 0.3344, 0.4972, 0.0129], ["N", 0.4978, 0.828, 0.0134], ["N", 0.5013, 0.3306, 0.0138], ["N", 0.6659, 0.6619, 0.0135], ["N", 0.832, 0.9965, 0.0139], ["N", 0.6654, 0.1574, 0.0139], ["N", 0.8316, 0.4946, 0.0133], ["N", 0.9989, 0.8281, 0.0144], ["N", 0.9989, 0.3292, 0.0141], ["Ga", 0.1662, 0.6657, 0.0544], ["Ga", 0.3337, 0.9996, 0.0552], ["Ga", 0.1669, 0.1673, 0.0552], ["Ga", 0.3337, 0.4995, 0.0545], ["Ga", 0.4994, 0.8327, 0.0551], ["Ga", 0.5002, 0.3336, 0.055], ["Ga", 0.6661, 0.6654, 0.055], ["Ga", 0.8333, 0.0001, 0.0553], ["Ga", 0.6666, 0.1651, 0.0552], ["Ga", 0.8337, 0.4994, 0.0551], ["Ga", 0.0002, 0.8327, 0.0555], ["Ga", 0.0002, 0.333, 0.0551], ["N", 0.0, 0.5, 0.0686], ["N", 0.1667, 0.8333, 0.0686], ["N", 0.0, 0.0, 0.0686], ["N", 0.1667, 0.3333, 0.0686], ["N", 0.3333, 0.6667, 0.0686], ["N", 0.3333, 0.1667, 0.0686], ["N", 0.5, 0.5, 0.0686], ["N", 0.6667, 0.8333, 0.0686], ["N", 0.5, 0.0, 0.0686], ["N", 0.6667, 0.3333, 0.0686], ["N", 0.8333, 0.6667, 0.0686], ["N", 0.8333, 0.1667, 0.0686], ["Ga", 0.0, 0.5, 0.1101], ["Ga", 0.1667, 0.8333, 0.1101], ["Ga", 0.0, 0.0, 0.1101], ["Ga", 0.1667, 0.3333, 0.1101], ["Ga", 0.3333, 0.6667, 0.1101], ["Ga", 0.3333, 0.1667, 0.1101], ["Ga", 0.5, 0.5, 0.1101], ["Ga", 0.6667, 0.8333, 0.1101], ["Ga", 0.5, 0.0, 0.1101], ["Ga", 0.6667, 0.3333, 0.1101], ["Ga", 0.8333, 0.6667, 0.1101], ["Ga", 0.8333, 0.1667, 0.1101], ["N", 0.1667, 0.6667, 0.1237], ["N", 0.3333, 1.0, 0.1237], ["N", 0.1667, 0.1667, 0.1237], ["N", 0.3333, 0.5, 0.1237], ["N", 0.5, 0.8333, 0.1237], ["N", 0.5, 0.3333, 0.1237], ["N", 0.6667, 0.6667, 0.1237], ["N", 0.8333, 1.0, 0.1237], ["N", 0.6667, 0.1667, 0.1237], ["N", 0.8333, 0.5, 0.1237], ["N", 0.0, 0.8333, 0.1237], ["N", 1.0, 0.3333, 0.1237], ["Ga", 0.1667, 0.6667, 0.1651], ["Ga", 0.3333, 1.0, 0.1651], ["Ga", 0.1667, 0.1667, 0.1651], ["Ga", 0.3333, 0.5, 0.1651], ["Ga", 0.5, 0.8333, 0.1651], ["Ga", 0.5, 0.3333, 0.1651], ["Ga", 0.6667, 0.6667, 0.1651], ["Ga", 0.8333, 1.0, 0.1651], ["Ga", 0.6667, 0.1667, 0.1651], ["Ga", 0.8333, 0.5, 0.1651], ["Ga", 0.0, 0.8333, 0.1651], ["Ga", 1.0, 0.3333, 0.1651], ["N", 0.0, 0.5, 0.1787], ["N", 0.1667, 0.8333, 0.1787], ["N", 0.0, 0.0, 0.1787], ["N", 0.1667, 0.3333, 0.1787], ["N", 0.3333, 0.6667, 0.1787], ["N", 0.3333, 0.1667, 0.1787], ["N", 0.5, 0.5, 0.1787], ["N", 0.6667, 0.8333, 0.1787], ["N", 0.5, 0.0, 0.1787], ["N", 0.6667, 0.3333, 0.1787], ["N", 0.8333, 0.6667, 0.1787], ["N", 0.8333, 0.1667, 0.1787], ["Ga", 0.0, 0.5, 0.2202], ["Ga", 0.1667, 0.8333, 0.2202], ["Ga", 0.0, 0.0, 0.2202], ["Ga", 0.1667, 0.3333, 0.2202], ["Ga", 0.3333, 0.6667, 0.2202], ["Ga", 0.3333, 0.1667, 0.2202], ["Ga", 0.5, 0.5, 0.2202], ["Ga", 0.6667, 0.8333, 0.2202], ["Ga", 0.5, 0.0, 0.2202], ["Ga", 0.6667, 0.3333, 0.2202], ["Ga", 0.8333, 0.6667, 0.2202], ["Ga", 0.8333, 0.1667, 0.2202], ["N", 0.1667, 0.6667, 0.2338], ["N", 0.3333, 1.0, 0.2338], ["N", 0.1667, 0.1667, 0.2338], ["N", 0.3333, 0.5, 0.2338], ["N", 0.5, 0.8333, 0.2338], ["N", 0.5, 0.3333, 0.2338], ["N", 0.6667, 0.6667, 0.2338], ["N", 0.8333, 1.0, 0.2338], ["N", 0.6667, 0.1667, 0.2338], ["N", 0.8333, 0.5, 0.2338], ["N", 0.0, 0.8333, 0.2338], ["N", 1.0, 0.3333, 0.2338], ["H", 0.3333, 1.0, 0.2554], ["H", 0.1667, 0.1667, 0.2554], ["H", 0.3333, 0.5, 0.2554], ["H", 0.5, 0.8333, 0.2554], ["H", 0.6667, 0.6667, 0.2554], ["H", 0.6667, 0.1667, 0.2554], ["H", 0.8333, 0.5, 0.2554], ["H", 0.0, 0.8333, 0.2554], ["H", 1.0, 0.3333, 0.2554], ["O", 0.2569, 0.1255, 0.9091], ["Lu", 0.1632, 0.1637, 0.6533], ["Lu", 0.4722, 0.7822, 0.8474], ["Lu", 0.4596, 0.2977, 0.8902], ["Lu", 0.6598, 0.189, 0.6502], ["O", 0.4818, 0.9924, 0.633], ["O", 0.7599, 0.7459, 0.8296], ["O", 0.2464, 0.6532, 0.8513], ["Lu", 0.0101, 0.869, 0.7075], ["O", 0.1713, 0.0111, 0.6813], ["O", 0.9846, 0.006, 0.6324], ["Lu", 0.9809, 0.8849, 0.8299], ["O", 0.502, 0.9878, 0.9592], ["O", 0.6295, 0.9759, 0.91], ["Lu", 0.1171, 0.2521, 0.7198], ["Hf", 0.8361, 0.8322, 0.9442], ["Lu", 0.6059, 0.6665, 0.7985], ["N", 0.4966, 0.142, 0.6853], ["O", 0.9345, 0.6555, 0.6907], ["Lu", 0.5798, 0.1133, 0.8701], ["O", 0.2833, 0.3276, 0.8679], ["O", 0.3343, 0.675, 0.96], ["O", 0.8363, 0.1743, 0.9603], ["O", 0.4014, 0.9372, 0.8524], ["N", 0.2843, 0.1805, 0.8032], ["Hf", 0.3367, 0.0508, 0.8238], ["O", 0.8417, 0.1808, 0.6345], ["O", 0.6695, 0.823, 0.9612], ["O", 0.0959, 0.8434, 0.745], ["O", 0.4677, 0.5801, 0.8375], ["N", 0.0269, 0.1603, 0.9098], ["Lu", 0.4766, 0.254, 0.7719], ["O", 0.3155, 0.2193, 0.7417], ["Lu", 0.4543, 0.2914, 0.7064], ["O", 0.618, 0.9742, 0.7343], ["N", 0.1469, 0.4874, 0.6915], ["O", 0.0229, 0.0398, 0.7332], ["O", 0.0021, 0.1762, 0.6809], ["Lu", 0.3349, 0.0057, 0.9348], ["O", 0.6851, 0.7642, 0.7563], ["Lu", 0.6667, 0.4703, 0.9417], ["O", 0.9554, 0.7284, 0.8643], ["Lu", 0.8242, 0.9857, 0.6604], ["Hf", 0.1344, 0.1306, 0.8763], ["Hf", 0.2866, 0.6796, 0.7092], ["N", 0.6491, 0.2853, 0.7403], ["N", 0.295, 0.8133, 0.6796], ["O", 0.1234, 0.4931, 0.9091], ["Lu", 0.3392, 0.501, 0.6604], ["O", 0.163, 0.3454, 0.6347], ["N", 0.9975, 0.9865, 0.9619], ["Lu", 0.2694, 0.516, 0.8778], ["Lu", 0.1777, 0.7884, 0.8681], ["O", 0.3498, 0.6697, 0.6332], ["O", 0.5424, 0.4523, 0.7912], ["Hf", 0.324, 0.9984, 0.6609], ["N", 0.4867, 0.232, 0.8486], ["N", 0.531, 0.1734, 0.9106], ["O", 0.8298, 0.6609, 0.9597], ["O", 0.261, 0.8178, 0.9087], ["Lu", 0.8271, 0.9972, 0.7538], ["Lu", 0.1283, 0.7189, 0.7716], ["Hf", 0.6485, 0.1437, 0.7116], ["Lu", 0.4092, 0.3661, 0.8275], ["N", 0.1508, 0.3226, 0.9594], ["O", 0.957, 0.5238, 0.7564], ["O", 0.8074, 0.8402, 0.6935], ["O", 0.8792, 0.6743, 0.633], ["O", 0.6712, 0.3669, 0.6323], ["N", 0.8104, 0.312, 0.6869], ["Lu", 0.1427, 0.0321, 0.7702], ["Lu", 0.849, 0.3049, 0.7727], ["O", 0.5083, 0.7964, 0.8024], ["O", 0.0044, 0.4879, 0.6342], ["O", 0.921, 0.3018, 0.8121], ["O", 0.4587, 0.6824, 0.8917], ["O", 0.7956, 0.8448, 0.903], ["O", 0.6498, 0.8422, 0.6342], ["Lu", 0.751, 0.6786, 0.8724], ["O", 0.9901, 0.4756, 0.9597], ["O", 0.1821, 0.8562, 0.6311], ["O", 0.8216, 0.2263, 0.9042], ["O", 0.3311, 0.1527, 0.6332], ["Hf", 0.6647, 0.1474, 0.9365], ["N", 0.9507, 0.0419, 0.8555], ["Lu", 0.1576, 0.6587, 0.9407], ["O", 0.6716, 0.3054, 0.9622], ["Hf", 0.5114, 0.9242, 0.7723], ["O", 0.516, 0.5157, 0.6363], ["O", 0.6523, 0.0088, 0.6769], ["O", 0.3172, 0.7498, 0.7509], ["Hf", 0.0018, 0.3222, 0.9338], ["O", 0.136, 0.8648, 0.8038], ["Hf", 0.1543, 0.1574, 0.9439], ["Lu", 0.7021, 0.5411, 0.6558], ["O", 0.3212, 0.1537, 0.9628], ["O", 0.1785, 0.9882, 0.8562], ["Hf", 0.827, 0.0449, 0.8896], ["O", 0.5145, 0.4906, 0.9596], ["N", 0.4573, 0.6857, 0.6913], ["O", 0.9385, 0.2273, 0.7438], ["O", 0.2982, 0.3206, 0.6864], ["Hf", 0.4868, 0.8316, 0.6588], ["Lu", 0.8306, 0.4762, 0.7185], ["Lu", 0.5032, 0.7844, 0.9314], ["O", 0.6346, 0.5053, 0.7015], ["Hf", 0.9887, 0.3462, 0.6648], ["O", 0.6941, 0.0168, 0.854], ["Lu", 0.8541, 0.0976, 0.8204], ["Lu", 0.6311, 0.6944, 0.7148], ["N", 0.4326, 0.0407, 0.7861], ["Lu", 0.0655, 0.678, 0.6555], ["O", 0.9488, 0.9979, 0.7914], ["O", 0.1749, 0.8371, 0.9614], ["O", 0.6403, 0.4967, 0.8979], ["O", 0.7209, 0.0623, 0.784]]}, "structure_after_r2scan": {"lattice_angstrom": [[9.567, 5.524, 0.0], [-9.567, 5.524, 0.0], [0.0, 0.0, 47.178]], "sites_fractional": [["Ga", 0.999, 0.4989, 0.5945], ["Ga", 0.1687, 0.8396, 0.5933], ["Ga", 0.9979, 0.0007, 0.5941], ["Ga", 0.1671, 0.3387, 0.5946], ["Ga", 0.3339, 0.6691, 0.5943], ["Ga", 0.3355, 0.1688, 0.5939], ["Ga", 0.5035, 0.5051, 0.5965], ["Ga", 0.6653, 0.8346, 0.5951], ["Ga", 0.4959, 0.9991, 0.593], ["Ga", 0.6684, 0.3446, 0.593], ["Ga", 0.8441, 0.6735, 0.5948], ["Ga", 0.8372, 0.1697, 0.5948], ["N", 0.1662, 0.668, 0.5814], ["N", 0.335, 0.0039, 0.5796], ["N", 0.1673, 0.1706, 0.5817], ["N", 0.3365, 0.5029, 0.5816], ["N", 0.5001, 0.8351, 0.5805], ["N", 0.499, 0.3383, 0.5809], ["N", 0.6715, 0.6701, 0.5823], ["N", 0.8308, 0.0014, 0.581], ["N", 0.667, 0.1709, 0.5826], ["N", 0.8376, 0.5045, 0.5801], ["N", 0.0034, 0.8394, 0.58], ["N", 0.0008, 0.3348, 0.5806], ["Ga", 0.1665, 0.6666, 0.5399], ["Ga", 0.3334, 0.0005, 0.5389], ["Ga", 0.1666, 0.1672, 0.54], ["Ga", 0.3342, 0.5001, 0.5401], ["Ga", 0.5002, 0.8333, 0.5395], ["Ga", 0.4994, 0.3343, 0.5397], ["Ga", 0.6673, 0.6669, 0.5404], ["Ga", 0.8328, 0.9999, 0.5398], ["Ga", 0.667, 0.1673, 0.5401], ["Ga", 0.8345, 0.5011, 0.5393], ["Ga", 0.0001, 0.834, 0.5393], ["Ga", 0.0003, 0.3336, 0.5395], ["N", 0.0, 0.5, 0.5261], ["N", 0.1667, 0.8333, 0.5261], ["N", 0.0, 0.0, 0.5261], ["N", 0.1667, 0.3333, 0.5261], ["N", 0.3333, 0.6667, 0.5261], ["N", 0.3333, 0.1667, 0.5261], ["N", 0.5, 0.5, 0.5261], ["N", 0.6667, 0.8333, 0.5261], ["N", 0.5, 0.0, 0.5261], ["N", 0.6667, 0.3333, 0.5261], ["N", 0.8333, 0.6667, 0.5261], ["N", 0.8333, 0.1667, 0.5261], ["Ga", 0.0, 0.5, 0.4846], ["Ga", 0.1667, 0.8333, 0.4846], ["Ga", 0.0, 0.0, 0.4846], ["Ga", 0.1667, 0.3333, 0.4846], ["Ga", 0.3333, 0.6667, 0.4846], ["Ga", 0.3333, 0.1667, 0.4846], ["Ga", 0.5, 0.5, 0.4846], ["Ga", 0.6667, 0.8333, 0.4846], ["Ga", 0.5, 0.0, 0.4846], ["Ga", 0.6667, 0.3333, 0.4846], ["Ga", 0.8333, 0.6667, 0.4846], ["Ga", 0.8333, 0.1667, 0.4846], ["N", 0.1667, 0.6667, 0.471], ["N", 0.3333, 1.0, 0.471], ["N", 0.1667, 0.1667, 0.471], ["N", 0.3333, 0.5, 0.471], ["N", 0.5, 0.8333, 0.471], ["N", 0.5, 0.3333, 0.471], ["N", 0.6667, 0.6667, 0.471], ["N", 0.8333, 1.0, 0.471], ["N", 0.6667, 0.1667, 0.471], ["N", 0.8333, 0.5, 0.471], ["N", 0.0, 0.8333, 0.471], ["N", 1.0, 0.3333, 0.471], ["Ga", 0.1667, 0.6667, 0.4296], ["Ga", 0.3333, 1.0, 0.4296], ["Ga", 0.1667, 0.1667, 0.4296], ["Ga", 0.3333, 0.5, 0.4296], ["Ga", 0.5, 0.8333, 0.4296], ["Ga", 0.5, 0.3333, 0.4296], ["Ga", 0.6667, 0.6667, 0.4296], ["Ga", 0.8333, 1.0, 0.4296], ["Ga", 0.6667, 0.1667, 0.4296], ["Ga", 0.8333, 0.5, 0.4296], ["Ga", 0.0, 0.8333, 0.4296], ["Ga", 1.0, 0.3333, 0.4296], ["N", 0.0, 0.5, 0.416], ["N", 0.1667, 0.8333, 0.416], ["N", 0.0, 0.0, 0.416], ["N", 0.1667, 0.3333, 0.416], ["N", 0.3333, 0.6667, 0.416], ["N", 0.3333, 0.1667, 0.416], ["N", 0.5, 0.5, 0.416], ["N", 0.6667, 0.8333, 0.416], ["N", 0.5, 0.0, 0.416], ["N", 0.6667, 0.3333, 0.416], ["N", 0.8333, 0.6667, 0.416], ["N", 0.8333, 0.1667, 0.416], ["Ga", 0.0, 0.5, 0.3745], ["Ga", 0.1667, 0.8333, 0.3745], ["Ga", 0.0, 0.0, 0.3745], ["Ga", 0.1667, 0.3333, 0.3745], ["Ga", 0.3333, 0.6667, 0.3745], ["Ga", 0.3333, 0.1667, 0.3745], ["Ga", 0.5, 0.5, 0.3745], ["Ga", 0.6667, 0.8333, 0.3745], ["Ga", 0.5, 0.0, 0.3745], ["Ga", 0.6667, 0.3333, 0.3745], ["Ga", 0.8333, 0.6667, 0.3745], ["Ga", 0.8333, 0.1667, 0.3745], ["N", 0.1667, 0.6667, 0.3609], ["N", 0.3333, 1.0, 0.3609], ["N", 0.1667, 0.1667, 0.3609], ["N", 0.3333, 0.5, 0.3609], ["N", 0.5, 0.8333, 0.3609], ["N", 0.5, 0.3333, 0.3609], ["N", 0.6667, 0.6667, 0.3609], ["N", 0.8333, 1.0, 0.3609], ["N", 0.6667, 0.1667, 0.3609], ["N", 0.8333, 0.5, 0.3609], ["N", 0.0, 0.8333, 0.3609], ["N", 1.0, 0.3333, 0.3609], ["H", 0.3333, 1.0, 0.3393], ["H", 0.1667, 0.1667, 0.3393], ["H", 0.3333, 0.5, 0.3393], ["H", 0.5, 0.8333, 0.3393], ["H", 0.6667, 0.6667, 0.3393], ["H", 0.6667, 0.1667, 0.3393], ["H", 0.8333, 0.5, 0.3393], ["H", 0.0, 0.8333, 0.3393], ["H", 1.0, 0.3333, 0.3393], ["Ga", 0.9956, 0.4923, 0.9991], ["Ga", 0.166, 0.8329, 0.0002], ["Ga", 0.9999, 0.9974, 0.002], ["Ga", 0.1651, 0.3332, 0.9987], ["Ga", 0.3331, 0.664, 0.9988], ["Ga", 0.3324, 0.1649, 0.0016], ["Ga", 0.4984, 0.497, 0.9984], ["Ga", 0.6659, 0.8311, 0.002], ["Ga", 0.4977, 0.9955, 0.9998], ["Ga", 0.6648, 0.3256, 0.0018], ["Ga", 0.8336, 0.6634, 0.001], ["Ga", 0.8347, 0.1654, 0.9998], ["N", 0.1644, 0.6618, 0.0125], ["N", 0.3341, 0.9977, 0.014], ["N", 0.166, 0.1667, 0.0145], ["N", 0.3337, 0.4991, 0.0127], ["N", 0.4983, 0.8301, 0.0133], ["N", 0.5002, 0.3319, 0.0138], ["N", 0.6665, 0.6638, 0.0137], ["N", 0.8319, 0.9987, 0.0142], ["N", 0.6652, 0.1596, 0.014], ["N", 0.8321, 0.4967, 0.0134], ["N", 0.9986, 0.8285, 0.0145], ["N", 0.9985, 0.3309, 0.014], ["Ga", 0.1663, 0.6656, 0.0542], ["Ga", 0.3337, 0.9998, 0.0551], ["Ga", 0.1668, 0.1675, 0.0552], ["Ga", 0.3334, 0.4997, 0.0542], ["Ga", 0.4992, 0.8329, 0.0549], ["Ga", 0.4999, 0.3337, 0.055], ["Ga", 0.6663, 0.6657, 0.055], ["Ga", 0.8333, 0.0005, 0.0553], ["Ga", 0.6665, 0.1652, 0.0551], ["Ga", 0.8339, 0.4998, 0.055], ["Ga", 0.0001, 0.8326, 0.0554], ["Ga", 0.0002, 0.3332, 0.0549], ["N", 0.0, 0.5, 0.0686], ["N", 0.1667, 0.8333, 0.0686], ["N", 0.0, 0.0, 0.0686], ["N", 0.1667, 0.3333, 0.0686], ["N", 0.3333, 0.6667, 0.0686], ["N", 0.3333, 0.1667, 0.0686], ["N", 0.5, 0.5, 0.0686], ["N", 0.6667, 0.8333, 0.0686], ["N", 0.5, 0.0, 0.0686], ["N", 0.6667, 0.3333, 0.0686], ["N", 0.8333, 0.6667, 0.0686], ["N", 0.8333, 0.1667, 0.0686], ["Ga", 0.0, 0.5, 0.1101], ["Ga", 0.1667, 0.8333, 0.1101], ["Ga", 0.0, 0.0, 0.1101], ["Ga", 0.1667, 0.3333, 0.1101], ["Ga", 0.3333, 0.6667, 0.1101], ["Ga", 0.3333, 0.1667, 0.1101], ["Ga", 0.5, 0.5, 0.1101], ["Ga", 0.6667, 0.8333, 0.1101], ["Ga", 0.5, 0.0, 0.1101], ["Ga", 0.6667, 0.3333, 0.1101], ["Ga", 0.8333, 0.6667, 0.1101], ["Ga", 0.8333, 0.1667, 0.1101], ["N", 0.1667, 0.6667, 0.1237], ["N", 0.3333, 1.0, 0.1237], ["N", 0.1667, 0.1667, 0.1237], ["N", 0.3333, 0.5, 0.1237], ["N", 0.5, 0.8333, 0.1237], ["N", 0.5, 0.3333, 0.1237], ["N", 0.6667, 0.6667, 0.1237], ["N", 0.8333, 1.0, 0.1237], ["N", 0.6667, 0.1667, 0.1237], ["N", 0.8333, 0.5, 0.1237], ["N", 0.0, 0.8333, 0.1237], ["N", 1.0, 0.3333, 0.1237], ["Ga", 0.1667, 0.6667, 0.1651], ["Ga", 0.3333, 1.0, 0.1651], ["Ga", 0.1667, 0.1667, 0.1651], ["Ga", 0.3333, 0.5, 0.1651], ["Ga", 0.5, 0.8333, 0.1651], ["Ga", 0.5, 0.3333, 0.1651], ["Ga", 0.6667, 0.6667, 0.1651], ["Ga", 0.8333, 1.0, 0.1651], ["Ga", 0.6667, 0.1667, 0.1651], ["Ga", 0.8333, 0.5, 0.1651], ["Ga", 0.0, 0.8333, 0.1651], ["Ga", 1.0, 0.3333, 0.1651], ["N", 0.0, 0.5, 0.1787], ["N", 0.1667, 0.8333, 0.1787], ["N", 0.0, 0.0, 0.1787], ["N", 0.1667, 0.3333, 0.1787], ["N", 0.3333, 0.6667, 0.1787], ["N", 0.3333, 0.1667, 0.1787], ["N", 0.5, 0.5, 0.1787], ["N", 0.6667, 0.8333, 0.1787], ["N", 0.5, 0.0, 0.1787], ["N", 0.6667, 0.3333, 0.1787], ["N", 0.8333, 0.6667, 0.1787], ["N", 0.8333, 0.1667, 0.1787], ["Ga", 0.0, 0.5, 0.2202], ["Ga", 0.1667, 0.8333, 0.2202], ["Ga", 0.0, 0.0, 0.2202], ["Ga", 0.1667, 0.3333, 0.2202], ["Ga", 0.3333, 0.6667, 0.2202], ["Ga", 0.3333, 0.1667, 0.2202], ["Ga", 0.5, 0.5, 0.2202], ["Ga", 0.6667, 0.8333, 0.2202], ["Ga", 0.5, 0.0, 0.2202], ["Ga", 0.6667, 0.3333, 0.2202], ["Ga", 0.8333, 0.6667, 0.2202], ["Ga", 0.8333, 0.1667, 0.2202], ["N", 0.1667, 0.6667, 0.2338], ["N", 0.3333, 1.0, 0.2338], ["N", 0.1667, 0.1667, 0.2338], ["N", 0.3333, 0.5, 0.2338], ["N", 0.5, 0.8333, 0.2338], ["N", 0.5, 0.3333, 0.2338], ["N", 0.6667, 0.6667, 0.2338], ["N", 0.8333, 1.0, 0.2338], ["N", 0.6667, 0.1667, 0.2338], ["N", 0.8333, 0.5, 0.2338], ["N", 0.0, 0.8333, 0.2338], ["N", 1.0, 0.3333, 0.2338], ["H", 0.3333, 1.0, 0.2554], ["H", 0.1667, 0.1667, 0.2554], ["H", 0.3333, 0.5, 0.2554], ["H", 0.5, 0.8333, 0.2554], ["H", 0.6667, 0.6667, 0.2554], ["H", 0.6667, 0.1667, 0.2554], ["H", 0.8333, 0.5, 0.2554], ["H", 0.0, 0.8333, 0.2554], ["H", 1.0, 0.3333, 0.2554], ["O", 0.2484, 0.1218, 0.9088], ["Lu", 0.1642, 0.1672, 0.6536], ["Lu", 0.4656, 0.79, 0.8466], ["Lu", 0.4489, 0.3006, 0.8901], ["Lu", 0.6605, 0.1915, 0.6503], ["O", 0.4816, 0.9951, 0.6331], ["O", 0.7457, 0.7463, 0.8292], ["O", 0.2377, 0.6585, 0.8504], ["Lu", 0.0105, 0.869, 0.7069], ["O", 0.174, 0.0173, 0.6821], ["O", 0.9852, 0.0092, 0.6325], ["Lu", 0.9674, 0.882, 0.83], ["O", 0.4995, 0.9932, 0.9595], ["O", 0.6178, 0.9812, 0.9098], ["Lu", 0.1189, 0.2461, 0.7207], ["Hf", 0.8354, 0.8324, 0.9437], ["Lu", 0.5941, 0.6656, 0.798], ["N", 0.4963, 0.147, 0.6849], ["O", 0.9359, 0.6563, 0.6902], ["Lu", 0.5698, 0.115, 0.8708], ["O", 0.2714, 0.3267, 0.8678], ["O", 0.3404, 0.6817, 0.9593], ["O", 0.8319, 0.1777, 0.9606], ["O", 0.3909, 0.9398, 0.8529], ["N", 0.2761, 0.1799, 0.803], ["Hf", 0.3279, 0.0504, 0.8238], ["O", 0.8412, 0.1805, 0.6344], ["O", 0.6735, 0.8265, 0.9618], ["O", 0.094, 0.8442, 0.7449], ["O", 0.4508, 0.5798, 0.8368], ["N", 0.0159, 0.1529, 0.9101], ["Lu", 0.4703, 0.2535, 0.7719], ["O", 0.3084, 0.2229, 0.7414], ["Lu", 0.4546, 0.2951, 0.7067], ["O", 0.6136, 0.9753, 0.7341], ["N", 0.1448, 0.5022, 0.6893], ["O", 0.0148, 0.0351, 0.7332], ["O", 0.0028, 0.1788, 0.6812], ["Lu", 0.3295, 0.0059, 0.9345], ["O", 0.6801, 0.7655, 0.7562], ["Lu", 0.6607, 0.4692, 0.9411], ["O", 0.9371, 0.7286, 0.8655], ["Lu", 0.8245, 0.9887, 0.6607], ["Hf", 0.1258, 0.1289, 0.8762], ["Hf", 0.2882, 0.6842, 0.7094], ["N", 0.6415, 0.2873, 0.7396], ["N", 0.2988, 0.8192, 0.6801], ["O", 0.1225, 0.4921, 0.9086], ["Lu", 0.3397, 0.5048, 0.6603], ["O", 0.1657, 0.348, 0.6344], ["N", 0.9931, 0.9842, 0.9624], ["Lu", 0.2653, 0.5201, 0.8756], ["Lu", 0.162, 0.7869, 0.8675], ["O", 0.3487, 0.6733, 0.6332], ["O", 0.5347, 0.4523, 0.7913], ["Hf", 0.3236, 0.0012, 0.6611], ["N", 0.4753, 0.2319, 0.849], ["N", 0.5281, 0.1847, 0.9116], ["O", 0.8262, 0.6608, 0.9595], ["O", 0.2416, 0.8185, 0.9079], ["Lu", 0.8214, 0.9977, 0.754], ["Lu", 0.124, 0.7197, 0.7718], ["Hf", 0.6441, 0.1451, 0.7116], ["Lu", 0.3987, 0.3648, 0.8273], ["N", 0.1471, 0.3214, 0.9593], ["O", 0.9533, 0.5258, 0.7564], ["O", 0.8078, 0.8411, 0.693], ["O", 0.8791, 0.6739, 0.6328], ["O", 0.6708, 0.3681, 0.6319], ["N", 0.8097, 0.3115, 0.6874], ["Lu", 0.1342, 0.0295, 0.7706], ["Lu", 0.8513, 0.3079, 0.7726], ["O", 0.5028, 0.8014, 0.8019], ["O", 0.0003, 0.4852, 0.6338], ["O", 0.9257, 0.3035, 0.8115], ["O", 0.4536, 0.6883, 0.8904], ["O", 0.7706, 0.8423, 0.904], ["O", 0.6508, 0.8453, 0.6341], ["Lu", 0.7309, 0.6802, 0.8722], ["O", 0.9912, 0.4787, 0.9595], ["O", 0.181, 0.8539, 0.6317], ["O", 0.8187, 0.2296, 0.9048], ["O", 0.3291, 0.154, 0.6328], ["Hf", 0.6605, 0.1526, 0.9368], ["N", 0.9395, 0.0388, 0.8561], ["Lu", 0.1601, 0.6595, 0.94], ["O", 0.6702, 0.3102, 0.9629], ["Hf", 0.505, 0.928, 0.7719], ["O", 0.5168, 0.5181, 0.6362], ["O", 0.652, 0.0104, 0.677], ["O", 0.3143, 0.7518, 0.7514], ["Hf", 0.9986, 0.3231, 0.9335], ["O", 0.1252, 0.8628, 0.8042], ["Hf", 0.1475, 0.155, 0.9437], ["Lu", 0.7039, 0.5422, 0.6558], ["O", 0.3135, 0.1513, 0.963], ["O", 0.1653, 0.9851, 0.8559], ["Hf", 0.817, 0.046, 0.8896], ["O", 0.5148, 0.4974, 0.96], ["N", 0.4562, 0.6875, 0.6912], ["O", 0.9442, 0.2313, 0.7445], ["O", 0.2985, 0.3265, 0.6866], ["Hf", 0.4879, 0.8349, 0.6588], ["Lu", 0.8272, 0.477, 0.7182], ["Lu", 0.5117, 0.7857, 0.9305], ["O", 0.6362, 0.509, 0.7014], ["Hf", 0.9876, 0.3475, 0.6653], ["O", 0.6844, 0.0187, 0.8538], ["Lu", 0.8462, 0.0973, 0.8204], ["Lu", 0.6318, 0.6968, 0.7145], ["N", 0.4243, 0.0408, 0.7863], ["Lu", 0.0745, 0.674, 0.6568], ["O", 0.9403, 0.9965, 0.7918], ["O", 0.1756, 0.8359, 0.9618], ["O", 0.6264, 0.5015, 0.898], ["O", 0.7168, 0.0689, 0.7836]]}, "definitions": "The barrier for holes is the channel's valence edge less the insulator's, and that for electrons is the insulator's conduction edge less the channel's. By our own rule, the glass's valence edge passes over one filled level for every 20 anions, which in oxides usually puts it 0.2 to 0.7 eV under the highest, and with nitrogen can put it further. Its conduction edge passes over up to as many empty levels that are spread over fewer than ten atoms.", "run_times": ["r²SCAN and HSE06 on the channel's crystal (4 atoms): 11 s on 16 vCPUs (Intel Xeon).", "melt, quench and vibrations of the glass with PET-MAD, 6 runs (100 atoms): 1,238 to 2,257 s each on 4 vCPUs (AMD EPYC, Intel Xeon).", "r²SCAN relaxation of the glass in the DFT code, 6 runs (100 atoms): 292 to 908 s each on 16 vCPUs (Intel Xeon).", "levels of the glass in the DFT code, once with HSE06 and twice with dielectric-dependent PBE0, 6 runs (100 atoms): 770 to 1,617 s each on 16 vCPUs (Intel Xeon).", "melt and quench of the insulator on the channel with PET-MAD, 10 runs (284 atoms): 658 to 1,977 s each on 16 vCPUs (AMD EPYC, Intel Xeon).", "r²SCAN relaxation of the stack in the DFT code, 10 runs (374 atoms): 599 to 1,873 s each on 16 vCPUs (Intel Xeon)."]}